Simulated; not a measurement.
{"material": "amorphous SiO₂/largely crystalline HfO₂ with an oxide layer of 75% B and 25% Pm", "family": "dipole layers between amorphous silica and largely crystalline hafnia", "design": {"dopant": "B", "codopant": "Pm", "share": 25}, "added_cations_1e14_per_cm2": {"B": 5.44, "Pm": 1.81}, "method": "Learned potentials made this structure. NEP89 quenched the two films, and PET-MAD relaxed them, and then, with every mass set to 25 u, melted the middle of the stack at 5000 K, held it at 3200 K for 4.5 ps, cooled it to 1400 K in 9 ps and then to 100 K, and relaxed it. r²SCAN in our DFT code at 500 eV (PAW, Γ point, dipole correction) then relaxed it for up to 12 steps, towards 0.12 eV/Å. Atoms tagged 0 stayed where the potentials put them, and those tagged 2 moved as one body. The undoped stacks' and crystalline oxides' values were calculated beforehand in our DFT code, with the same PAW files. A threshold shift is the vacuum step of a blank, which is the same stack with a layer of HfO₂, less this stack's. The learned potential is poor for open 4f shells, so it melted La in place of Pm, and only the DFT relaxation tells the two apart. There Pm is trivalent, with its 4f electrons held in the core, so their levels are left out of the gap.", "check_against_measurements": "This method missed its check: for six elements, differences between mean shifts were 0.32 V off, where 0.25 was allowed and predicting no change gives 0.44. That supports a large change's direction, and not its size. The other quantities are unchecked. No measured shift was compared for B. No measured shift was compared for Pm.", "limits": "There is no silicon channel, gate metal or fixed charge, and the layer was put at the interface by hand. The potentials have no explicit long-range electrostatics. PET-MAD's energies favour large dipoles more than r²SCAN's do, so it probably exaggerates differences between layers. The slab's free faces can set its gap. The melt's height is fixed by an assumed volume for each oxide, which the added thickness mostly repeats.", "note": "This is one small glass. Its step scatters from glass to glass by 0.6 to 1.2 V, depending on the layer, so only the mean of many is a prediction. A state's shares are as our DFT code divides it among the atoms, and another division would give other shares.", "caution": "Some of these results are doubtful; see the notes after them.", "zero_of_the_shifts": "The blank only adds HfO₂ to HfO₂, which should shift nothing, yet its vacuum step lies 0.26 ± 0.05 V from that of the stack with no layer, for an unknown cause. So the zero of these shifts is unsure by about that much, and those from the blank were mostly more negative than the measured ones.", "threshold_shift_of_all_cells_V": {"mean": -0.311, "standard_error": 0.077, "cells": 128, "mean_from_the_stack_with_no_layer": -0.047}, "r2SCAN": {"vacuum_step_hafnia_less_silica_eV": -2.422, "slab_gap_eV": 3.834, "highest_filled_state_shares": {"Si": 0.03, "O": 0.95, "Hf": 0.01, "B": 0.0, "Pm": 0.02}, "lowest_empty_state_shares": {"Si": 0.0, "O": 0.39, "Hf": 0.61, "B": 0.0, "Pm": 0.0}, "threshold_shift_V": 0.505, "largest_force_left_eV_per_angstrom": 0.582, "dopants": {"B": {"effective_coordination_number": 2.63, "oxygen_bond_angstrom": 1.329, "share_of_its_oxygens_on_Si": 0.0, "share_of_its_oxygens_on_Hf": 0.69}, "Pm": {"effective_coordination_number": 5.22, "oxygen_bond_angstrom": 2.337, "share_of_its_oxygens_on_Si": 0.09, "share_of_its_oxygens_on_Hf": 0.82}}, "Si_O_Si_bridges": 46, "oxygens_on_one_Si": 4, "O_O_bonds": 0}, "structure_from_the_learned_potentials": {"cell_angstrom": [10.5, 10.5, 29.0], "elements": "Si Si O O Si O Si O O O O O Si O O O Si O O O O Si O O Si O O O O O Si O O O O O O Si O O Si O O O Si O O O O O O Si O Si O O O Si O Si Si O Si Si Si Si Si O Si O Si O O O O Hf O Hf O O Hf O O Hf Hf Hf O Hf Hf O Hf O O O O O O O O Hf Hf O O O Hf Hf O Hf O O O O O Hf O O Hf Hf O O O Hf O O O O O Hf O O O Hf Hf O O O O Hf Hf Hf O O O O O O O O B O O O O O B B O B Pm O Pm O B B", "tags": "11101100101010010100111100111001100011101110011100100000011110100000011022212222111112112111122221212221221222112112221111211121112221221121212111111111111111111111", "positions_angstrom": [[1.053, 7.391, 12.57], [10.345, 4.842, 11.274], [9.684, 7.699, 9.903], [8.092, 8.083, 7.755], [0.246, 2.971, 9.056], [7.893, 7.695, 13.087], [3.524, 4.917, 7.78], [3.116, 3.634, 6.836], [1.368, 9.461, 9.523], [4.098, 6.416, 5.289], [4.063, 3.148, 11.275], [0.769, 2.7, 5.859], [0.03, 9.014, 10.348], [2.774, 8.664, 6.258], [2.64, 6.227, 7.421], [7.07, 9.599, 11.625], [5.498, 5.743, 5.921], [0.384, 4.408, 9.776], [1.29, 6.825, 5.333], [4.812, 10.078, 5.853], [3.62, 8.416, 10.434], [4.504, 4.558, 10.598], [0.679, 6.2, 11.557], [3.298, 0.58, 10.644], [6.309, 0.128, 6.047], [5.06, 5.32, 7.427], [5.257, 7.967, 12.484], [4.149, 5.882, 11.436], [3.516, 4.601, 9.326], [6.863, 2.955, 7.49], [2.055, 2.389, 6.816], [5.18, 1.908, 9.288], [2.661, 7.529, 12.746], [10.346, 6.828, 7.674], [1.585, 2.335, 8.374], [8.13, 5.674, 8.768], [9.41, 10.144, 10.229], [6.954, 0.518, 12.408], [5.613, 1.146, 11.78], [6.619, 6.899, 5.865], [8.959, 1.142, 10.527], [10.267, 2.014, 10.254], [6.96, 7.034, 10.711], [3.594, 10.123, 8.288], [2.75, 7.057, 6.028], [8.686, 5.038, 11.212], [6.131, 4.584, 10.314], [3.544, 9.395, 15.629], [6.418, 1.572, 5.288], [9.166, 7.465, 5.433], [7.782, 1.619, 9.559], [3.431, 10.082, 6.681], [10.021, 4.987, 5.922], [7.791, 7.989, 6.147], [2.642, 0.963, 6.317], [6.151, 4.342, 5.313], [6.517, 0.387, 7.632], [3.914, 7.46, 11.738], [0.547, 8.776, 11.856], [2.964, 9.751, 9.737], [4.512, 1.673, 10.753], [9.66, 3.036, 7.843], [7.456, 5.537, 10.274], [9.029, 7.041, 8.594], [10.364, 6.546, 6.063], [6.956, 3.012, 5.857], [6.589, 1.735, 8.517], [8.534, 3.008, 5.46], [9.867, 3.431, 6.268], [0.146, 3.822, 12.441], [6.803, 8.049, 11.975], [7.341, 9.453, 5.594], [5.926, 7.324, 23.706], [8.318, 9.073, 21.699], [3.118, 0.323, 23.654], [6.141, 1.943, 15.262], [5.597, 2.074, 21.895], [9.735, 0.32, 22.184], [5.926, 0.324, 23.707], [3.069, 9.075, 21.697], [8.201, 9.266, 19.652], [1.463, 5.127, 18.498], [0.596, 3.26, 16.215], [3.336, 8.952, 19.534], [7.682, 4.876, 16.113], [7.07, 9.073, 23.284], [4.345, 5.737, 17.999], [3.106, 2.024, 19.525], [4.484, 7.324, 22.18], [9.241, 9.279, 17.933], [5.298, 3.865, 18.228], [1.893, 7.54, 19.457], [6.932, 0.238, 19.547], [5.597, 5.573, 21.894], [3.068, 2.075, 21.697], [0.676, 0.32, 23.71], [3.068, 5.577, 21.698], [4.559, 8.72, 17.7], [8.366, 3.824, 23.658], [8.272, 5.474, 19.547], [1.822, 5.571, 23.285], [5.926, 3.825, 23.708], [0.347, 9.072, 21.897], [8.92, 2.239, 17.852], [7.071, 5.573, 23.285], [1.821, 2.071, 23.285], [1.294, 2.191, 18.976], [7.071, 2.072, 23.285], [0.676, 3.822, 23.713], [3.117, 3.823, 23.653], [9.316, 5.271, 17.782], [7.034, 7.609, 19.206], [8.318, 2.075, 21.7], [8.968, 7.317, 14.632], [9.842, 8.718, 15.817], [3.118, 7.324, 23.656], [9.734, 7.321, 22.185], [4.485, 3.824, 22.18], [4.384, 7.329, 20.078], [9.418, 3.828, 20.013], [3.938, 3.903, 19.989], [3.002, 5.782, 19.559], [0.346, 5.571, 21.898], [4.212, 2.252, 17.955], [6.89, 0.557, 13.999], [9.475, 7.171, 19.927], [0.346, 2.072, 21.9], [5.941, 7.154, 17.687], [5.833, 3.766, 16.311], [9.261, 5.442, 15.06], [0.678, 7.321, 23.709], [1.823, 9.07, 23.284], [9.734, 3.821, 22.186], [6.856, 5.335, 18.039], [8.367, 7.324, 23.659], [8.367, 0.322, 23.657], [3.962, 0.281, 20.066], [8.013, 1.891, 19.686], [4.486, 0.325, 22.182], [0.203, 3.551, 18.035], [5.596, 9.074, 21.894], [9.449, 0.361, 20.144], [8.318, 5.576, 21.7], [0.34, 7.266, 13.973], [6.633, 5.448, 14.254], [2.89, 10.423, 13.634], [6.741, 3.449, 19.591], [7.04, 1.154, 16.898], [9.416, 9.701, 16.636], [9.238, 0.499, 16.229], [8.347, 1.327, 12.022], [5.688, 3.234, 13.559], [2.424, 9.579, 17.76], [4.323, 1.094, 15.136], [3.646, 0.01, 14.848], [8.371, 1.339, 16.935], [0.505, 0.679, 13.429], [1.663, 0.263, 13.485], [10.058, 2.781, 14.267], [7.283, 7.077, 16.196], [0.268, 7.246, 17.859], [7.988, 3.046, 15.256], [6.125, 4.374, 13.841], [3.496, 9.292, 16.98]]}, "structure_after_r2SCAN": {"cell_angstrom": [10.5, 10.5, 29.0], "elements": "Si Si O O Si O Si O O O O O Si O O O Si O O O O Si O O Si O O O O O Si O O O O O O Si O O Si O O O Si O O O O O O Si O Si O O O Si O Si Si O Si Si Si Si Si O Si O Si O O O O Hf O Hf O O Hf O O Hf Hf Hf O Hf Hf O Hf O O O O O O O O Hf Hf O O O Hf Hf O Hf O O O O O Hf O O Hf Hf O O O Hf O O O O O Hf O O O Hf Hf O O O O Hf Hf Hf O O O O O O O O B O O O O O B B O B Pm O Pm O B B", "tags": "11101100101010010100111100111001100011101110011100100000011110100000011022212222111112112111122221212221221222112112221111211121112221221121212111111111111111111111", "positions_angstrom": [[0.938, 7.335, 12.556], [10.324, 4.736, 11.329], [9.68, 7.683, 9.908], [8.092, 8.083, 7.755], [0.238, 2.93, 9.066], [7.594, 7.367, 13.496], [3.524, 4.917, 7.78], [3.116, 3.634, 6.836], [1.369, 9.466, 9.606], [4.098, 6.416, 5.289], [4.195, 3.117, 11.359], [0.769, 2.7, 5.859], [0.0, 9.003, 10.374], [2.774, 8.664, 6.258], [2.64, 6.227, 7.421], [7.194, 9.365, 11.835], [5.498, 5.743, 5.921], [0.42, 4.325, 9.85], [1.29, 6.825, 5.333], [4.812, 10.078, 5.853], [3.608, 8.404, 10.454], [4.514, 4.523, 10.586], [0.603, 6.143, 11.55], [3.347, 0.567, 10.672], [6.309, 0.128, 6.047], [5.06, 5.32, 7.427], [5.158, 7.896, 12.55], [4.097, 5.856, 11.392], [3.523, 4.505, 9.314], [6.863, 2.955, 7.49], [2.055, 2.389, 6.816], [5.187, 1.9, 9.302], [2.552, 7.468, 12.748], [10.346, 6.828, 7.674], [1.585, 2.335, 8.374], [8.13, 5.674, 8.768], [9.373, 10.119, 10.193], [7.001, 0.344, 12.455], [5.708, 1.002, 11.749], [6.619, 6.899, 5.865], [8.937, 1.112, 10.539], [10.251, 1.974, 10.268], [7.018, 6.906, 10.917], [3.594, 10.123, 8.288], [2.75, 7.057, 6.028], [8.676, 4.878, 11.184], [6.125, 4.565, 10.268], [2.889, 8.916, 16.137], [6.418, 1.572, 5.288], [9.166, 7.465, 5.433], [7.758, 1.632, 9.597], [3.431, 10.082, 6.681], [10.021, 4.987, 5.922], [7.791, 7.989, 6.147], [2.642, 0.963, 6.317], [6.151, 4.342, 5.313], [6.517, 0.387, 7.632], [3.834, 7.417, 11.748], [0.429, 8.75, 11.914], [2.974, 9.754, 9.756], [4.584, 1.632, 10.787], [9.66, 3.036, 7.843], [7.472, 5.476, 10.282], [9.029, 7.041, 8.594], [10.364, 6.546, 6.063], [6.956, 3.012, 5.857], [6.589, 1.735, 8.517], [8.534, 3.008, 5.46], [9.867, 3.431, 6.268], [0.067, 3.806, 12.593], [6.751, 7.856, 12.208], [7.341, 9.453, 5.594], [5.548, 6.503, 24.174], [7.941, 8.252, 22.167], [2.741, -0.498, 24.122], [6.115, 1.297, 15.584], [5.22, 1.253, 22.363], [9.358, -0.501, 22.652], [5.548, -0.497, 24.174], [2.691, 8.254, 22.165], [7.836, 8.507, 20.098], [1.136, 4.355, 18.887], [0.318, 2.701, 16.414], [2.91, 8.127, 20.001], [7.425, 4.351, 16.486], [6.692, 8.252, 23.752], [4.004, 4.922, 18.444], [2.87, 1.229, 19.948], [4.106, 6.503, 22.648], [9.049, 8.406, 18.504], [5.082, 3.15, 18.69], [1.494, 6.673, 20.003], [6.701, -0.407, 19.878], [5.22, 4.752, 22.362], [2.69, 1.254, 22.165], [0.299, -0.501, 24.178], [2.69, 4.756, 22.165], [3.962, 7.872, 18.05], [7.989, 3.004, 24.126], [7.953, 4.504, 20.0], [1.444, 4.75, 23.752], [5.548, 3.004, 24.176], [-0.031, 8.251, 22.364], [8.803, 1.392, 18.242], [6.693, 4.752, 23.753], [1.444, 1.25, 23.752], [1.133, 1.45, 19.216], [6.693, 1.252, 23.753], [0.298, 3.001, 24.18], [2.739, 3.002, 24.12], [8.989, 4.401, 18.165], [6.432, 7.259, 19.507], [7.94, 1.254, 22.168], [8.906, 6.861, 14.846], [9.8, 7.715, 16.468], [2.74, 6.503, 24.124], [9.356, 6.5, 22.653], [4.107, 3.004, 22.648], [3.988, 6.513, 20.545], [9.194, 2.985, 20.475], [3.665, 3.108, 20.472], [2.673, 4.952, 20.001], [-0.032, 4.751, 22.366], [4.065, 1.491, 18.454], [6.881, 0.314, 14.04], [8.972, 6.326, 20.371], [-0.032, 1.251, 22.367], [5.54, 6.486, 18.036], [5.807, 2.993, 16.862], [9.002, 4.995, 15.306], [0.3, 6.5, 24.177], [1.445, 8.249, 23.751], [9.356, 3.0, 22.653], [6.547, 4.762, 18.535], [7.99, 6.503, 24.127], [7.99, -0.499, 24.125], [3.617, -0.554, 20.523], [7.879, 1.122, 20.101], [4.108, -0.496, 22.649], [-0.007, 2.767, 18.25], [5.219, 8.253, 22.362], [9.167, -0.415, 20.618], [7.94, 4.755, 22.167], [0.1, 7.112, 13.915], [6.105, 4.828, 14.767], [2.667, 10.189, 14.183], [6.601, 2.773, 20.03], [7.104, 0.31, 17.007], [9.392, 8.774, 17.232], [9.324, -0.452, 16.787], [8.367, 1.202, 12.072], [5.097, 2.609, 14.173], [1.876, 8.788, 18.319], [4.442, 0.193, 15.693], [3.399, -0.556, 15.396], [8.39, 0.436, 17.31], [0.427, 0.749, 13.835], [1.522, 0.21, 14.004], [9.821, 2.759, 14.368], [6.934, 6.432, 16.63], [-0.139, 6.364, 18.479], [7.807, 2.62, 15.446], [5.531, 3.758, 14.416], [2.905, 8.571, 17.452]]}, "notes_on_the_results": {"known_limit": "Where our DFT code holds a lanthanide's 4f shell in the core, it uses pslibrary's PAW files with an added f projector. That projector was set by agreement with VASP, so a repeat in VASP isn't wholly independent. "}, "run_times": ["melt and quench of 2 cells with the learned potential PET-MAD, 64 runs (164 atoms): 3,337 to 7,454 s each on 4 vCPUs (AMD EPYC).", "r²SCAN relaxation in our DFT code, 128 runs (164 atoms): 127 to 736 s each on 16 vCPUs (AMD EPYC, Intel Xeon).", "HSE06 single point in our DFT code, 4 runs (164 atoms): 388 to 731 s each on 16 vCPUs (AMD EPYC, Intel Xeon)."]}